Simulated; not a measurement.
{"step": "Al(C2H5)2(EtCp)* → Al(C2H5)(EtCp)* + C2H5*", "abbreviations": {"EtCp": "ethylcyclopentadienyl, C7H9"}, "face": "RuAl(110)", "about": "Part of a network of reactions for the thermal atomic layer deposition of RuAl on itself. The slab was cut from the crystal at rev-vdW-DF2's lattice (a = 2.993 Å), and is 6.3 Å thick, with its lowest 50% of atoms held and Al and Ru outermost. In rev-vdW-DF2 its surface energy is 42% above that of the lowest face that was tried, (100), at chemical potentials midway between those of the film's equilibria with its two neighbouring solids. In rev-vdW-DF2's tests of this slab with Cl, CO and an adatom, a finer k-mesh than the energies' moved an energy of adsorption by up to 0.007 eV (0.4%), a wider cell (where the site was the same) by 0.01 eV (0.6%), and more held layers by 0.05 eV (2.7%), where the percentages are of those energies' mean size. The clean slab has no moment in rev-vdW-DF2, but r²SCAN+rVV10 has a magnetic state that is 1 meV an atom lower, which isn't used.", "method": "Plane-wave PAW DFT in our DFT code. rev-vdW-DF2 made the structures and vibrations, from starts that learned potentials proposed, and r²SCAN+rVV10, optB88-vdW and RPBE are single points on those structures. optB88-vdW is close kin to rev-vdW-DF2, so their agreement shows little, and RPBE has no dispersion, so it binds large fragments too weakly. A star marks what is adsorbed. Each fragment is alone in its cell on a clean face, where a film that grows is crowded and rough. Energies are electronic, with no zero-point energy unless they say so. The slab is Al56Ru56, with its lowest 56 atoms held, in a cell of 1.77 nm² by 25 Å, with a dipole correction. Its k-mesh is 2×2 shifted for structures and 3×3 shifted for energies, which are extrapolated from a Gaussian smearing of 0.2 eV. Each energy had a search for lower electronic states. rev-vdW-DF2's also tested for a magnet, and the other methods have spin only where it found one. Wavenumbers are with the slab held still, so by the reduced mass the stretch of a bond to one of its atoms is too low, by up to about half where that atom is much the lighter. Reactants and products are each at their lowest found, and apart, from runs that aren't among those timed here. Free molecules and solids were relaxed in rev-vdW-DF2 too, in cells and meshes of their own, and each method has one cutoff for them and the slab. Atoms count as bonded within 1.22 times the sum of their covalent radii plus 0.1 Å, and hollows of different stacking aren't told apart.", "search": "The learned potential PET-MAD began 18 scans and 40 guesses with the bonds half made, and refined the lowest, which it also tried at 24 other places. Another learned potential climbed from 32 copies of the lowest tops. DFT tried 2 of the lowest paths, and a lower one may exist. Moves between sites and conformers are taken to be faster than the step. One calculator jumped between all these structures, which is the likely cause of any warning on its trajectory's energy.", "known_errors": ["Against 15 barriers of small molecules on Ru, Rh, Ir and NiAl, derived from measurements (three are those of functionals that match molecular beams, one of them RPBE), the mean absolute error was 0.41 eV (46% of the mean size) in rev-vdW-DF2, 0.50 (55%) in r²SCAN+rVV10, 0.35 (39%) in optB88-vdW and 0.16 (18%) in RPBE. On average rev-vdW-DF2 put the 7 from the gas 0.56 eV (77%) too low, the 5 splittings on the surface 0.29 eV (31%) too low and the 3 recombinations 0.28 eV (22%) too high. In rev-vdW-DF2, 29 differences between them of over 0.2 eV (0.87 on average) were 58% off, and 86% had the right sign. So rev-vdW-DF2 missed our pass mark (0.2 eV and 25%, with differences under 50% off and 85% right in sign). RPBE met it. Trends between faces are barely tested. No measured case had a halogen, a precursor or a large ligand, or was on Mo or a silicide.", "In all 26 whole reactions that were checked against tabulated enthalpies (of metal halides, carbonyls and RuO₄), all four methods put the way from the gaseous precursor to the film too far uphill, by a mean 1.6 to 1.9 eV a molecule (47% to 57% of the mean size). Their spread doesn't show this error, and how it's shared among the steps is unknown.", "A random 162 steps were searched again on PET-MAD alone, about three times as hard and from another seed. In rev-vdW-DF2 its top was over 0.1 eV lower (about 14% of a typical barrier) in 24, and that much higher in 11. Only 10 of the lower ones were converged saddles that lead to the products, and those were at most 0.5 eV lower.", "As a test of the program alone, VASP made r²SCAN+rVV10 single points on the same structures for 1099 steps of smaller fragments without spin. Its barriers differed from our DFT code's by a mean 0.004 eV (0.6% of their mean size), and by at most 0.03."], "outcome": "The top is a saddle that was converged on DFT's forces, with a negative curvature along its mode. DFT relaxations from its two sides gave the structures before and after it. Those could stop at 0.05 eV/Å, so either may be a shelf and no true minimum.", "top_above_the_reactants_eV": {"rev-vdW-DF2": 0.1, "r²SCAN+rVV10": 0.23, "optB88-vdW": 0.08, "RPBE": -0.2, "range": "0.43 eV, 282% of their mean size (0.15 eV without RPBE)"}, "top_above_the_free_molecule_eV": {"rev-vdW-DF2": -3.2, "r²SCAN+rVV10": -3.49, "optB88-vdW": -2.99, "RPBE": -0.78, "range": "2.71 eV, 104% of their mean size (0.50 eV without RPBE)", "signs": "agree"}, "reaction_energy_eV": {"rev-vdW-DF2": -0.24, "r²SCAN+rVV10": -0.26, "optB88-vdW": -0.12, "RPBE": -0.42, "range": "0.30 eV, 115% of their mean size (0.14 eV without RPBE)", "signs": "agree"}, "rates": {"about": "By transition-state theory, at kT/h over the highest in free energy of the top and the two sides, with no tunnelling, diffusion or count of equivalent paths. Where two fragments meet, a constant is per site, and is to be multiplied by both coverages. The adsorbate's atoms vibrate harmonically on a rigid slab, with imaginary modes and those under 50 cm⁻¹ raised to that, which understates the entropy of what is loosely bound.", "°C": [200, 300, 400], "forward": {"rev-vdW-DF2_zero_point_change_to_the_top_eV": 0.04, "rev-vdW-DF2_prefactor_over_the_top_at_300_°C_per_s": "4.0e+13", "log10_rate_constant_per_s": {"rev-vdW-DF2": [12.0, 12.3, 12.5], "r²SCAN+rVV10": [10.7, 11.2, 11.6], "optB88-vdW": [12.2, 12.5, 12.7], "RPBE": [13.0, 13.1, 13.1], "range": [2.3, 1.9, 1.5], "range_without_RPBE": [1.5, 1.3, 1.1]}}, "backward": {"rev-vdW-DF2_zero_point_change_to_the_top_eV": 0.06, "rev-vdW-DF2_prefactor_over_the_top_at_300_°C_per_s": "1.0e+13", "log10_rate_constant_per_s": {"rev-vdW-DF2": [8.6, 9.4, 10.0], "r²SCAN+rVV10": [7.1, 8.2, 8.9], "optB88-vdW": [10.2, 10.7, 11.1], "RPBE": [7.7, 8.6, 9.3], "range": [3.1, 2.5, 2.2], "range_without_RPBE": [3.1, 2.5, 2.2]}}, "from_the_gas": {"about": "Of an ideal gas that is trapped at every collision, and then either leaves or takes this step, on 15 sites a nm².", "collisions_per_site_and_s_at_10_Pa": [6000.0, 5500.0, 5100.0], "log10_chance_per_collision": {"rev-vdW-DF2": [0.0, 0.0, 0.0], "r²SCAN+rVV10": [0.0, 0.0, 0.0], "optB88-vdW": [0.0, 0.0, 0.0], "RPBE": [-1.8, -3.0, -3.7], "range": [1.8, 3.0, 3.7], "range_without_RPBE": [0.0, 0.0, 0.0]}}}, "in_rev-vdW-DF2": {"apart": {"Al(C2H5)2(EtCp)*": "Al to 1 Al and 2 Ru; C to 1 Ru (×5)", "Al(C2H5)(EtCp)*": "Al to 2 Al and 2 Ru; C to 1 Ru (×4); C to 1 Al", "C2H5*": "C to 1 Al and 2 Ru; H to 1 Ru (×2); C to 1 Ru"}, "along_the_path": {"before": {"eV_against_the_top_on_the_structures_mesh": -0.04, "parting_Al1–C9_Å": 2.23, "bonded": "Al to 2 Al and 2 Ru; C to 1 Ru (×5); C to 1 Al"}, "top": {"eV_against_the_top_on_the_structures_mesh": 0.0, "parting_Al1–C9_Å": 2.5, "bonded": "Al to 2 Al and 2 Ru; C to 1 Ru (×5); C to 1 Al"}, "after": {"eV_against_the_top_on_the_structures_mesh": -0.12, "parting_Al1–C9_Å": 3.06, "bonded": "Al to 2 Al and 2 Ru; C to 2 Ru; H to 1 Ru; C to 1 Ru (×4); C to 1 Al"}}, "at_the_top": {"bonds_to_the_slab_Å": {"Al1–Ru(s)": [2.5, 2.56], "Al1–Al(s)": [2.61, 3.11], "C9–Ru(s)": [2.24], "C23–Ru(s)": [2.24], "C24–Ru(s)": [2.25], "C26–Al(s)": [2.31], "C28–Ru(s)": [2.26], "C30–Ru(s)": [2.23]}, "own_bonds_Å": {"Al1–C2": 1.99, "C2–C5": 1.54, "Al1–C9": 2.5, "C9–C12": 1.54, "C16–C20": 1.53, "C20–C23": 1.52, "C23–C24": 1.44, "Al1–C26": 2.18, "C24–C26": 1.52, "C26–C28": 1.52, "C23–C30": 1.49, "C28–C30": 1.43}, "bader_charge_e": -0.26, "bader_charges_e": {"Al1": 1.99, "C2": -0.64, "C5": 0.03, "C9": -0.32, "C12": 0.02, "C16": 0.03, "C20": 0.06, "C23": -0.12, "C24": -0.17, "C26": -0.69, "C28": -0.16, "C30": -0.15}, "work_function_eV": {"clean": 4.91, "with_it": 4.41}, "d_band_centre_of_the_bonded_atoms_when_clean_eV": -0.83, "largest_move_of_a_slab_atom_Å": 0.19, "wavenumbers_cm-1": "109i 57 69 78 84 88 121 122 129 148 173 180 187 205 212 219 226 239 259 267 305 332 362 376 428 505 558 581 589 612 643 738 770 790 818 836 882 888 901 919 934 937 945 948 962 964 978 1015 1029 1031 1114 1147 1153 1161 1175 1183 1214 1231 1283 1290 1310 1353 1360 1363 1366 1371 1391 1416 1423 1434 1441 1443 1448 1451 2602 2809 2821 2864 2899 2901 2913 2940 2944 2947 2949 2969 2972 2999 3006 3012 3043 3059 3075", "structure_Å": "Al1 0.00 0.00 1.95; C2 1.05 -0.24 3.62; H3 1.74 -1.08 3.48; H4 0.37 -0.54 4.44; C5 1.84 1.01 4.03; H6 1.18 1.88 4.22; H7 2.43 0.85 4.95; H8 2.54 1.32 3.24; C9 -1.74 -1.77 2.21; H10 -1.93 -0.90 2.88; H11 -2.81 -2.12 2.07; C12 -1.02 -2.86 3.01; H13 -1.43 -2.93 4.04; H14 -1.14 -3.85 2.54; H15 0.07 -2.68 3.10; C16 -4.11 3.70 4.48; H17 -4.99 4.00 5.05; H18 -3.76 2.73 4.87; H19 -3.32 4.44 4.66; C20 -4.44 3.59 2.98; H21 -4.82 4.57 2.61; H22 -5.27 2.87 2.84; C23 -3.24 3.14 2.17; C24 -2.79 1.77 2.15; H25 -3.40 0.99 2.62; C26 -1.29 1.72 2.34; H27 -1.08 1.41 3.39; C28 -0.85 3.16 2.17; H29 0.08 3.49 2.63; C30 -2.02 4.00 2.15; H31 -2.03 5.00 2.59; Al(s) -1.09 1.44 0.06; Al(s) 1.36 -1.99 -0.01; Ru(s) 1.45 0.61 -0.08; Ru(s) -1.11 -1.27 0.11; Ru(s) -3.55 2.34 0.11; Ru(s) -1.11 4.06 0.11"}}, "notes": ["Whatever has over nine atoms other than H is in a wider cell than the rest. Each energy is taken against its own cell's clean slab.", "No barrier was sought between the gas and its adsorbed state.", "In RPBE the top lies below the reactants or the products, so the barrier is only the rise to the higher of those."], "doubts": ["Some of these results are doubtful; see the notes after them."], "notes_on_the_results": {"doubts": ["Al(C2H5)2(EtCp)* has a ring that lies on the slab, and holds its Al by only one carbon, so it's well on the way to splitting.", "Al(C2H5)(EtCp)* has a ring that lies on the slab, and holds its Al by only one carbon, so it's well on the way to splitting."]}, "run_times": ["a search for a fragment's poses with the learned potential PET-MAD (143 atoms): 2,176 s on 16 vCPUs (Intel Xeon).", "a search for a step's saddles with the learned potential PET-MAD (143 atoms): 1,365 s on 16 vCPUs (AMD EPYC).", "rev-vdW-DF2 search for a saddle and its ends in our DFT code, with the learned potential PET-MAD choosing the steps (143 atoms): 922 s on 16 vCPUs (AMD EPYC).", "rev-vdW-DF2 relaxation of a slab in our DFT code (112 atoms): 59 s on 16 vCPUs (Intel Xeon).", "rev-vdW-DF2 single point on a slab in our DFT code, with a search for lower electronic states, 3 runs (112 to 143 atoms): 43 to 1,091 s each on 16 vCPUs (AMD EPYC, Intel Xeon).", "r²SCAN+rVV10 single point on a slab in our DFT code, with a search for lower electronic states, 2 runs (112 to 143 atoms): 177 to 231 s each on 16 vCPUs (AMD EPYC).", "optB88-vdW single point on a slab in our DFT code, with a search for lower electronic states, 2 runs (112 to 143 atoms): 296 to 302 s each on 16 vCPUs (Intel Xeon).", "RPBE single point on a slab in our DFT code, with a search for lower electronic states, 2 runs (112 to 143 atoms): 69 to 82 s each on 16 vCPUs (AMD EPYC).", "searches for saddles and their ends with a learned potential, and not DFT (143 atoms): 33 s on one shared H100.", "rev-vdW-DF2 force constants of an adsorbate by finite differences in our DFT code, 6 runs (143 atoms): 760 to 1,333 s each on 16 vCPUs (AMD EPYC)."]}